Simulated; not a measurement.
{"series": "Responses to fields and strains: Wurtzites with 8 Y on cation sites, in a cell of 48 formula units, as a film at -3% strain", "what_changes": "the host", "about": "These values are gathered from the members' own records, and the series may have further members that aren't given here. A pair of members is compared in the methods that have both. The methods disagree on it if two put it in opposite orders, each by more than any stated margin, and it's otherwise too close to tell if one is within that margin. Signs are counted likewise. A percentage is null where the mean size is within the margin. Agreement between methods doesn't show that they're right.", "quantities": [{"quantity": "the wurtzite phase's static permittivity along c", "methods_and_checks": [{"for": ["AlN", "Al0.75Sc0.25N", "Al0.67Sc0.33N"], "about": "DFT, for one domain at 0 K, from structures that the learned potential PET-MAD proposed. Each functional has its own relaxations. Against measurements, the static permittivity of stress-free cells in r²SCAN+rVV10 had errors of −35 to +15% (9 values) in AlN and its alloys."}, {"for": ["GaN"], "about": "DFT, for one domain at 0 K, from structures that the learned potential PET-MAD proposed. Each functional has its own relaxations. Against measurements, the static permittivity of stress-free cells in r²SCAN+rVV10 had errors of +0 to +1% (2 values) in GaN."}], "members": [{"member": "AlN", "r²SCAN+rVV10": 10.56, "r²SCAN": 10.61, "PBEsol": 11.19, "LDA": 10.95}, {"member": "GaN", "r²SCAN+rVV10": 11.72, "r²SCAN": 11.82, "PBEsol": 12.36, "LDA": 11.93}, {"member": "Al0.75Sc0.25N", "r²SCAN+rVV10": 12.67, "r²SCAN": 12.69, "PBEsol": 13.45, "LDA": 13.26}, {"member": "Al0.67Sc0.33N", "r²SCAN+rVV10": 13.38, "r²SCAN": 13.35, "PBEsol": 14.29, "LDA": 14.18}], "agreement": {"margin": 0.05, "all methods": {"on_each_member's_sign": {"agree": 4, "disagree": 0}, "on_each_pair's_order": {"agree": 6, "disagree": 0}}, "r²SCAN against r²SCAN+rVV10": {"on_each_member's_sign": {"agree": 4, "disagree": 0}, "on_each_pair's_order": {"agree": 6, "disagree": 0}, "mean_difference": 0.035, "mean_absolute_difference_as_percent_of_the_mean_size": 0.4, "mean_absolute_difference_in_changes_between_members_as_percent_of_their_mean_size": 4.5}, "PBEsol against r²SCAN+rVV10": {"on_each_member's_sign": {"agree": 4, "disagree": 0}, "on_each_pair's_order": {"agree": 6, "disagree": 0}, "mean_difference": 0.74, "mean_absolute_difference_as_percent_of_the_mean_size": 6.1, "mean_absolute_difference_in_changes_between_members_as_percent_of_their_mean_size": 10.4}, "LDA against r²SCAN+rVV10": {"on_each_member's_sign": {"agree": 4, "disagree": 0}, "on_each_pair's_order": {"agree": 6, "disagree": 0}, "mean_difference": 0.497, "mean_absolute_difference_as_percent_of_the_mean_size": 4.1, "mean_absolute_difference_in_changes_between_members_as_percent_of_their_mean_size": 20.9}}}, {"quantity": "the wurtzite phase's e33, in C/m²", "methods_and_checks": [{"for": ["AlN", "Al0.75Sc0.25N", "Al0.67Sc0.33N"], "about": "DFT, for one domain at 0 K, from structures that the learned potential PET-MAD proposed. Each functional has its own relaxations. Against measurements, the constants e of stress-free cells in r²SCAN+rVV10 had errors of −13 to +24% (14 values) in AlN and its alloys."}, {"for": ["GaN"], "about": "DFT, for one domain at 0 K, from structures that the learned potential PET-MAD proposed. Each functional has its own relaxations. This quantity wasn't checked against measurements in GaN."}], "members": [{"member": "AlN", "r²SCAN+rVV10": 1.16, "r²SCAN": 1.11, "PBEsol": 1.21, "LDA": 1.27}, {"member": "GaN", "r²SCAN+rVV10": 0.68, "r²SCAN": 0.62, "PBEsol": 0.65, "LDA": 0.71}, {"member": "Al0.75Sc0.25N", "r²SCAN+rVV10": 1.73, "r²SCAN": 1.64, "PBEsol": 1.82, "LDA": 1.95}, {"member": "Al0.67Sc0.33N", "r²SCAN+rVV10": 2.02, "r²SCAN": 1.9, "PBEsol": 2.16, "LDA": 2.33}], "agreement": {"margin": 0.015, "all methods": {"on_each_member's_sign": {"agree": 4, "disagree": 0}, "on_each_pair's_order": {"agree": 6, "disagree": 0}}, "r²SCAN against r²SCAN+rVV10": {"on_each_member's_sign": {"agree": 4, "disagree": 0}, "on_each_pair's_order": {"agree": 6, "disagree": 0}, "mean_difference": -0.08, "mean_absolute_difference_as_percent_of_the_mean_size": 5.7, "mean_absolute_difference_in_changes_between_members_as_percent_of_their_mean_size": 5.2}, "PBEsol against r²SCAN+rVV10": {"on_each_member's_sign": {"agree": 4, "disagree": 0}, "on_each_pair's_order": {"agree": 6, "disagree": 0}, "mean_difference": 0.0625, "mean_absolute_difference_as_percent_of_the_mean_size": 5.5, "mean_absolute_difference_in_changes_between_members_as_percent_of_their_mean_size": 12.0}, "LDA against r²SCAN+rVV10": {"on_each_member's_sign": {"agree": 4, "disagree": 0}, "on_each_pair's_order": {"agree": 6, "disagree": 0}, "mean_difference": 0.168, "mean_absolute_difference_as_percent_of_the_mean_size": 12.0, "mean_absolute_difference_in_changes_between_members_as_percent_of_their_mean_size": 20.7}}}, {"quantity": "the wurtzite phase's d33 with its plane clamped, in pm/V", "methods_and_checks": [{"for": ["AlN", "Al0.75Sc0.25N", "Al0.67Sc0.33N"], "about": "DFT, for one domain at 0 K, from structures that the learned potential PET-MAD proposed. Each functional has its own relaxations. Against measurements, the constants d of stress-free cells in r²SCAN+rVV10 had errors of −22 to +28% (9 values) in AlN and its alloys."}, {"for": ["GaN"], "about": "DFT, for one domain at 0 K, from structures that the learned potential PET-MAD proposed. Each functional has its own relaxations. This quantity wasn't checked against measurements in GaN."}], "members": [{"member": "AlN", "r²SCAN+rVV10": 3.28, "r²SCAN": 3.16, "PBEsol": 3.68, "LDA": 3.7}, {"member": "GaN", "r²SCAN+rVV10": 1.99, "r²SCAN": 1.84, "PBEsol": 1.99, "LDA": 2.05}, {"member": "Al0.75Sc0.25N", "r²SCAN+rVV10": 7.04, "r²SCAN": 6.63, "PBEsol": 8.07, "LDA": 8.4}, {"member": "Al0.67Sc0.33N", "r²SCAN+rVV10": 9.3, "r²SCAN": 8.67, "PBEsol": 11.01, "LDA": 11.65}], "agreement": {"margin": 0.05, "all methods": {"on_each_member's_sign": {"agree": 4, "disagree": 0}, "on_each_pair's_order": {"agree": 6, "disagree": 0}}, "r²SCAN against r²SCAN+rVV10": {"on_each_member's_sign": {"agree": 4, "disagree": 0}, "on_each_pair's_order": {"agree": 6, "disagree": 0}, "mean_difference": -0.328, "mean_absolute_difference_as_percent_of_the_mean_size": 6.1, "mean_absolute_difference_in_changes_between_members_as_percent_of_their_mean_size": 7.0}, "PBEsol against r²SCAN+rVV10": {"on_each_member's_sign": {"agree": 4, "disagree": 0}, "on_each_pair's_order": {"agree": 6, "disagree": 0}, "mean_difference": 0.785, "mean_absolute_difference_as_percent_of_the_mean_size": 14.5, "mean_absolute_difference_in_changes_between_members_as_percent_of_their_mean_size": 22.4}, "LDA against r²SCAN+rVV10": {"on_each_member's_sign": {"agree": 4, "disagree": 0}, "on_each_pair's_order": {"agree": 6, "disagree": 0}, "mean_difference": 1.05, "mean_absolute_difference_as_percent_of_the_mean_size": 19.4, "mean_absolute_difference_in_changes_between_members_as_percent_of_their_mean_size": 30.4}}}, {"quantity": "the wurtzite phase's thickness coupling kt², in %", "methods_and_checks": [{"for": ["AlN", "Al0.75Sc0.25N", "Al0.67Sc0.33N"], "about": "DFT, for one domain at 0 K, from structures that the learned potential PET-MAD proposed. Each functional has its own relaxations. Against measurements, the coupling of stress-free cells in r²SCAN+rVV10 had errors of −4 to +94% (7 values) in AlN and its alloys."}, {"for": ["GaN"], "about": "DFT, for one domain at 0 K, from structures that the learned potential PET-MAD proposed. Each functional has its own relaxations. This quantity wasn't checked against measurements in GaN."}], "members": [{"member": "AlN", "r²SCAN+rVV10": 3.9, "r²SCAN": 3.6, "PBEsol": 4.3, "LDA": 4.6}, {"member": "GaN", "r²SCAN+rVV10": 1.3, "r²SCAN": 1.1, "PBEsol": 1.2, "LDA": 1.4}, {"member": "Al0.75Sc0.25N", "r²SCAN+rVV10": 9.8, "r²SCAN": 8.8, "PBEsol": 11.0, "LDA": 12.3}, {"member": "Al0.67Sc0.33N", "r²SCAN+rVV10": 13.7, "r²SCAN": 12.2, "PBEsol": 15.8, "LDA": 17.8}], "agreement": {"margin": 0.15, "all methods": {"on_each_member's_sign": {"agree": 4, "disagree": 0}, "on_each_pair's_order": {"agree": 6, "disagree": 0}}, "r²SCAN against r²SCAN+rVV10": {"on_each_member's_sign": {"agree": 4, "disagree": 0}, "on_each_pair's_order": {"agree": 6, "disagree": 0}, "mean_difference": -0.75, "mean_absolute_difference_as_percent_of_the_mean_size": 10.5, "mean_absolute_difference_in_changes_between_members_as_percent_of_their_mean_size": 10.7}, "PBEsol against r²SCAN+rVV10": {"on_each_member's_sign": {"agree": 4, "disagree": 0}, "on_each_pair's_order": {"agree": 6, "disagree": 0}, "mean_difference": 0.9, "mean_absolute_difference_as_percent_of_the_mean_size": 13.2, "mean_absolute_difference_in_changes_between_members_as_percent_of_their_mean_size": 17.2}, "LDA against r²SCAN+rVV10": {"on_each_member's_sign": {"agree": 4, "disagree": 0}, "on_each_pair's_order": {"agree": 6, "disagree": 0}, "mean_difference": 1.85, "mean_absolute_difference_as_percent_of_the_mean_size": 25.8, "mean_absolute_difference_in_changes_between_members_as_percent_of_their_mean_size": 32.0}}}, {"quantity": "the wurtzite phase's C33, in GPa", "methods_and_checks": [{"for": ["AlN", "Al0.75Sc0.25N", "Al0.67Sc0.33N"], "about": "DFT, for one domain at 0 K, from structures that the learned potential PET-MAD proposed. Each functional has its own relaxations. Against measurements, the stiffness of stress-free cells in r²SCAN+rVV10 had errors of −16 to +14% (19 values) in AlN and its alloys."}, {"for": ["GaN"], "about": "DFT, for one domain at 0 K, from structures that the learned potential PET-MAD proposed. Each functional has its own relaxations. Against measurements, the stiffness of stress-free cells in r²SCAN+rVV10 had errors of −2 to +5% (5 values) in GaN."}], "members": [{"member": "AlN", "r²SCAN+rVV10": 352.0, "r²SCAN": 351.0, "PBEsol": 328.0, "LDA": 343.0}, {"member": "GaN", "r²SCAN+rVV10": 342.0, "r²SCAN": 338.0, "PBEsol": 324.0, "LDA": 346.0}, {"member": "Al0.75Sc0.25N", "r²SCAN+rVV10": 246.0, "r²SCAN": 248.0, "PBEsol": 226.0, "LDA": 232.0}, {"member": "Al0.67Sc0.33N", "r²SCAN+rVV10": 217.0, "r²SCAN": 219.0, "PBEsol": 196.0, "LDA": 200.0}], "agreement": {"margin": 1.5, "all methods": {"on_each_member's_sign": {"agree": 4, "disagree": 0}, "on_each_pair's_order": {"agree": 5, "disagree": 1}}, "r²SCAN against r²SCAN+rVV10": {"on_each_member's_sign": {"agree": 4, "disagree": 0}, "on_each_pair's_order": {"agree": 6, "disagree": 0}, "mean_difference": -0.25, "mean_absolute_difference_as_percent_of_the_mean_size": 0.8, "mean_absolute_difference_in_changes_between_members_as_percent_of_their_mean_size": 4.2}, "PBEsol against r²SCAN+rVV10": {"on_each_member's_sign": {"agree": 4, "disagree": 0}, "on_each_pair's_order": {"agree": 6, "disagree": 0}, "mean_difference": -20.8, "mean_absolute_difference_as_percent_of_the_mean_size": 7.2, "mean_absolute_difference_in_changes_between_members_as_percent_of_their_mean_size": 3.8}, "LDA against r²SCAN+rVV10": {"on_each_member's_sign": {"agree": 4, "disagree": 0}, "on_each_pair's_order": {"agree": 5, "disagree": 1}, "mean_difference": -9.0, "mean_absolute_difference_as_percent_of_the_mean_size": 3.8, "mean_absolute_difference_in_changes_between_members_as_percent_of_their_mean_size": 13.6}}}]}